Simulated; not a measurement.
{"formula": "CoNi", "space_group": "Pmma", "property": "phonon-limited electrical resistivity", "method": {"name": "Harmonic phonons and their coupling to each spin's electrons by linear response in PBEsol, without spin–orbit coupling, and then the Boltzmann equation with the spins held in the ground state's order, whose result our own script scales to the converged plasma energies", "program": "dft", "known_error": "It leaves out magnons and disorder of the spins, and in our tests it gave 0.24 to 0.79 times the measured resistivities of seven magnets that are ordered at 300 K, and Fe's current a polarisation of 21%, against 77% measured in a film (arXiv:2412.20531)."}, "notes": ["Its metals are perfectly ordered here, and a real alloy of them may not be. The resistivity is the ordered model's. Scattering by disorder is left out, and can far outweigh the phonons', so the disordered alloy's may be many times higher.", "The mesh of phonons stands for a supercell 12 Å wide.", "The resistivity that is given without an axis is the inverse of the conductivity's mean over directions, any mean free path is a mean too, and each plasma energy a root mean square.", "The current is shared between the spins by Ziman's formula, as if only phonons scattered, and no collision flipped a spin.", "Magnons and disorder of the spins are left out. They add to the resistivity and mix the two spins' currents, the more so the nearer the ordering temperature is, which isn't calculated here.", "A magnet's phonons are interpolated plainly, with no correction from the mesh for the Fermi surface, which can put λ a fifth or more off.", "These numbers are for spins that are held in order, which can itself make directions differ. If the real crystal orders only below 300 K, or not at all, then at 300 K its current isn't polarised, and any disordered moments may scatter more than the phonons do.", "It's in PBEsol since we don't run r²SCAN's linear response on magnets.", "The remaining notes are on the crystal's structure and ground state.", "r²SCAN can give a metal moments that are too large, or that the real one lacks, and can choose the wrong order."], "caution": "Some of these results are doubtful; see the notes after them.", "values": {"resistivity_300K_microohm_cm": 2.2, "resistivity_by_axis_300K_microohm_cm": {"a": 2.6, "b": 2.0, "c": 2.1}, "current_weighted_mean_free_path_300K_nm": 62, "currents_spin_polarisation_towards_the_majority_percent": 88, "largest_size_of_that_polarisation_along_any_direction_percent": 90, "carriers_by_spin": {"majority": {"plasma_energy_eV": 5.4, "states_at_fermi_level_per_eV_per_atom": 0.15, "electron_phonon_coupling_lambda": 0.068, "transport_electron_phonon_coupling": 0.067}, "minority": {"plasma_energy_eV": 3.3, "states_at_fermi_level_per_eV_per_atom": 0.77, "electron_phonon_coupling_lambda": 0.35, "transport_electron_phonon_coupling": 0.39}}}, "measured": ["Measured on Ni50Co50 (Fm-3m): resistivity 24 μΩ cm (298 K).", "Measured on CoNi (alloy, Fm-3m): resistivity 9 μΩ cm (300 K, four-point probe)."], "structure": {"cell": {"a": 4.007, "b": 2.437, "c": 4.353}, "sites": [["Co", "2e", 0.25, 0, 0.1585], ["Ni", "2f", 0.25, 0.5, 0.6584]], "relaxed_in": "r²SCAN", "starting_structure": "a calculated one from the Alexandria database"}, "ground_state": {"method": "r²SCAN", "program": "dft", "energy_above_hull_meV_per_atom": 0, "magnetic_order": "ferromagnetic"}, "notes_on_the_results": {"notes": ["The values aren't for the structure given, but for the one to which it relaxes again in PBEsol, where its volume is 2.1% smaller. The moments within its atoms' spheres are 13% below the ground state's, and its net moment is 2.38 μB per formula unit, against the ground state's 2.64.", "Any mean free path isn't scaled to the converged plasma energies, and its convergence wasn't checked. With an eighth of the points on the mesh for the Fermi surface, the resistivity differs by up to 3%. For any spin that carries much of the current, the full mesh's density of states is within 3% of the converged one. The phonons' own mesh wasn't refined. The phonons were calculated directly at none of the wavevectors that would double the primitive cell, so an instability there could be missed."]}, "run_times": {"this_property": ["PBEsol single point (4 atoms, 224 k-points, spin-polarised): 3 s on 4 vCPUs (AMD EPYC).", "PBEsol relaxation (4 atoms, 896 k-points, spin-polarised, 7 steps): 10 s on 4 vCPUs (AMD EPYC).", "PBEsol relaxation (4 atoms, 5,016 k-points, spin-polarised, 6 steps): 11 s on 16 vCPUs (AMD EPYC).", "PBEsol DFPT electron–phonon coupling with its ground state and Boltzmann resistivity (4 atoms, 1,215 k-points, 45-point q-mesh, 23,040-point fine k- and q-mesh, spin-polarised): 46 min on 60 vCPUs (Intel Xeon).", "Together these used 47 vCPU-hours."]}}